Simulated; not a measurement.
{"formula": "Sc6MnIn2", "space_group": "P-62m", "property": "magnetocrystalline anisotropy and orbital moments", "method": {"name": "r²SCAN with spin–orbit coupling, in the projected form, by second variation, summed by tetrahedra", "program": "dft", "known_error": "On 20 ferromagnetic metals in our tests, given their measured structures and orders, it had the measured easy direction for 16 and the anisotropy constant within a factor of two for 10, but another order can reverse its sign. r²SCAN has no unique form for spins that can tilt. On 60 random magnets with small cells, in the DFT code but with smearing, older PAW data and coarser k-meshes, the spin–orbit part in its multicollinear form, which we trust less, differed from the projected form's by a median of 21%, and had the other sign for 6. In the projected form, second variation came within 10% of self-consistent runs for 56 of the 58 of those that had both."}, "notes": ["The anisotropy is for 0 K, and includes the dipolar energy. We haven't tested the orbital moments against measurements.", "An element's sites are numbered as they come in the structure.", "The remaining notes are on the crystal's structure and ground state.", "r²SCAN can give a metal moments that are too large, or that the real one lacks, and can choose the wrong order."], "caution": "Some of these results are doubtful; see the notes after them.", "structure": {"cell": {"a": 8.194, "c": 3.553}, "sites": [["Sc", "3f", 0.3859, 0, 0], ["Sc", "3g", 0.7446, 0, 0.5], ["Mn", "1a", 0, 0, 0], ["In", "2d", "1/3", "2/3", 0.5]], "relaxed_in": "r²SCAN", "starting_structure": "a calculated one from the Alexandria database"}, "values": {"anisotropy_constant_MJ_per_m3": 0.045, "anisotropy_energy_meV_per_magnetic_atom": 0.058, "easy_axis": "c", "direction_is_clear_of_the_k_point_error": true, "orbital_moments_μB": {"spins along c": {"Sc1": -0.004, "Mn": 0.011}, "spins along a": {"Sc1": -0.003, "Mn": 0.013}}}, "ground_state": {"method": "r²SCAN", "program": "dft", "energy_above_hull_meV_per_atom": 44, "magnetic_order": "ferrimagnetic"}, "notes_on_the_results": {"notes": ["Spin–orbit coupling is added to the collinear state by second variation. In r²SCAN the spin moments within atomic spheres are Sc1 0.40, Sc2 0.30, Mn −3.66, In −0.06 μB. The magnetic atoms are taken to be those of Mn.", "The easy axis is c. Spins at right angles to it, along a, cost 0.058 meV per magnetic atom more, so K = 0.045 MJ/m³, to within about 0.011 from the k-points and how they are summed.", "In meV per magnetic atom, the energy along a less that along c is made of +0.001 from spin–orbit coupling in second variation with smearing, +0.000 from removing the smearing and +0.058 from the dipolar fields between the atoms (without a sample's shape). Half the change in each element's spin–orbit energy is Sc +0.017, Mn −0.011, In −0.005. That splits what two elements cause together equally between them, and would add up to the first part if second order were exact.", "Orbital moments are means over a site's atoms, projected on orthogonalised (Löwdin) atomic orbitals, in second variation, and positive where parallel to the atom's spin.", "The elements' parts nearly cancel, so second variation may be far off a self-consistent result.", "The dipolar part is summed over the spin density of the run without spin–orbit coupling. It leaves out each atom's field on itself, taking an atom to be all the points that lie nearest to it. With touching spheres as the atoms, it would be +0.053 meV per magnetic atom, in place of +0.058.", "In its projected form, r²SCAN sees the spin density only along the direction that is being tested, so a tilt of the spins away from that direction has no exchange field.", "By the DFT code's own check, second variation's spin–orbit part may be off even in sign, through terms of higher order in the coupling or too coarse a k-mesh.", "The finest k-mesh has 2,200 points. The directions' energies are summed on it by tetrahedra, which have no smearing but converge more slowly with the k-mesh. The density, the spin and orbital moments and the elements' shares have a Gaussian smearing of 0.1 eV. The PAW data and the cutoff, of 528 eV, are the defaults of the DFT code."]}, "run_times": {"this_property": ["r²SCAN single point (9 atoms, 275 k-points, spin-polarised): 53 s on 4 vCPUs (Intel Xeon).", "NumPy and SciPy, dipolar sum over the spin density: 6 s on 4 vCPUs (Intel Xeon).", "r²SCAN single point with force-theorem magnetic anisotropy, continued from the converged state (9 atoms, 275 k-points, 2,200-point k-mesh for the non-self-consistent bands, spin-polarised): 3.9 min on 4 vCPUs (Intel Xeon).", "Together these used 19 vCPU-minutes."]}}